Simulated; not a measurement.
{"formula": "Sr3Ga10TiO20", "space_group": "C2/m", "property": "spin–orbit splittings at the band edges", "method": {"name": "r²SCAN with spin–orbit coupling", "program": "dft", "known_error": "In our tests on 11 semiconductors with no atom heavier than tellurium, r²SCAN's split-off energies were typically 5% under the measured ones (in Carrier and Wei, arXiv:cond-mat/0403409), while its gaps are usually too narrow, and its spin splittings have had only one test against measurement (Sakano et al., arXiv:1205.3005)."}, "notes": ["The bands, and so the gap, were made self-consistent with spin–orbit coupling, with no atom moved.", "The crystal has an inversion, which with time reversal keeps every level twofold, so no band's spins are split.", "Coordinates of k are in the reciprocal axes of the conventional cell.", "The remaining notes are on the crystal's structure and ground state.", "In a wide-gap oxide of Ti, V, Nb, Ta, Mo or W, the gap in r²SCAN is typically 0 to 15% below the measured edge of absorption, by our tests."], "values": {"r²SCAN_gap_without_the_coupling_eV": 3.41, "r²SCAN_gap_with_the_coupling_eV": 3.41, "valence_top_at": "near k = (1.22, 0, −0.39)", "conduction_bottom_at": "Γ", "valence_spin_splitting_meV": 0, "valence_spin_splitting_coefficient_α_eV_Å": 0, "conduction_spin_splitting_meV": 0, "conduction_spin_splitting_coefficient_α_eV_Å": 0}, "structure": {"cell": {"a": 15.501, "b": 11.679, "c": 5.099, "beta": 108.52}, "sites": [["Sr", "2a", 0, 0, 0], ["Sr", "4i", 0.2774, 0, 0.2846], ["Ga", "4h", 0, 0.3653, 0.5], ["Ga", "8j", 0.1399, 0.2829, 0.1663], ["Ga", "8j", 0.1424, 0.1355, 0.6523], ["Ti", "2b", 0, 0.5, 0], ["O", "4i", 0.0936, 0, 0.4957], ["O", "4i", 0.4338, 0, 0.6112], ["O", "8j", 0.0751, 0.3818, 0.8924], ["O", "8j", 0.0798, 0.2521, 0.4225], ["O", "8j", 0.1423, 0.1397, 0.0131], ["O", "8j", 0.2407, 0.3636, 0.3529]], "relaxed_in": "r²SCAN", "starting_structure": "a calculated one from the Materials Project"}, "ground_state": {"method": "r²SCAN", "program": "dft", "energy_above_hull_meV_per_atom": 15, "magnetic_order": "none"}, "notes_on_the_results": {"notes": ["Without the coupling, neither edge is a threefold level that lies clear of the other bands, so no split-off energy is given."]}, "run_times": {"this_property": ["r²SCAN+SOC single point with band energies (34 atoms, 24 k-points, with a search for the band edges over many further k-points): 37 s on 16 vCPUs (AMD EPYC)."]}}